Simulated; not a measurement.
{"formula": "Ba11Sr4", "space_group": "P4_2/mnm", "property": "electric field gradients and quadrupole couplings", "method": {"name": "r²SCAN", "program": "dft", "known_error": "In our tests on 74 crystals, none a known magnet or with a U, 83 quadrupole couplings lay typically 10% from the measured ones, but small ones can be far off, and in four salts with nearly degenerate d orbitals Fe's Mössbauer splittings were mostly 1.6 to 3 times too large."}, "notes": ["The gradients are for atoms at rest. Vzz is the tensor's principal value of largest size. A coupling is the size of eQVzz/h, for the isotope's tabulated quadrupole moment Q (Stone, IAEA, INDC(NDS)-0833, 2021). A site's number counts its element's sites in the structure's order."], "caution": "Some of these results are doubtful; see the notes after them.", "structure": {"cell": {"a": 15.519, "c": 8.137}, "sites": [["Ba", "2a", 0, 0, 0], ["Ba", "4f", 0.3983, 0.3983, 0], ["Ba", "8i", 0.061, 0.7357, 0], ["Ba", "8j", 0.1867, 0.1867, 0.2528], ["Sr", "8i", 0.1298, 0.4675, 0]], "relaxed_in": "r²SCAN", "starting_structure": "a calculated one from the Alexandria database"}, "values": {"sites": {"Ba1": {"Vzz_1e21_V_per_m2": 7.42, "asymmetry": 0.13, "Vzz_axis": "at right angles to c", "isotope": "137Ba", "quadrupole_coupling_size_MHz": 42.4, "highest_NQR_line_MHz": 21.2}, "Ba2": {"Vzz_1e21_V_per_m2": -2.1, "asymmetry": 0.55, "Vzz_axis": "along c", "isotope": "137Ba", "quadrupole_coupling_size_MHz": 12.0, "highest_NQR_line_MHz": 6.28}, "Ba3": {"Vzz_1e21_V_per_m2": 3.26, "asymmetry": 0.26, "isotope": "137Ba", "quadrupole_coupling_size_MHz": 18.6, "highest_NQR_line_MHz": 9.41}, "Ba4": {"Vzz_1e21_V_per_m2": 7.27, "asymmetry": 0.12, "Vzz_axis": "along c", "isotope": "137Ba", "quadrupole_coupling_size_MHz": 41.5, "highest_NQR_line_MHz": 20.8}, "Sr": {"Vzz_1e21_V_per_m2": 1.24, "asymmetry": 0.55, "isotope": "87Sr", "quadrupole_coupling_size_MHz": 9.12, "highest_NQR_line_MHz": 1.48}}}, "ground_state": {"method": "r²SCAN", "program": "dft", "energy_above_hull_meV_per_atom": 46, "magnetic_order": "antiferromagnetic"}, "notes_on_the_results": {"notes": ["At Sr, a coarser mesh of k-points may change the gradient by up to a quarter, or by 0.04 × 10²¹ V/m² where it is small.", "The gradients are those of the magnetic state, whose order, uneven filling of the orbitals or slight distortion can give a site a gradient or an asymmetry that the structure's symmetry forbids. Where it makes a site's atoms differ, the largest is given. Vzz runs from −2.29 to +3.26 at Ba3 and from −0.92 to +1.24 at Sr. An NQR line leaves out the hyperfine field of that order, which would split it.", "The remaining notes are on the crystal's structure and ground state.", "DFT often gives a metal weak moments that the real one lacks, so this one's may not be real.", "In its magnetic order, a distortion strains the crystal by up to 0.4% and shifts atoms by up to 0.05 Å, which is averaged out in the structure that is given."]}, "run_times": {"this_property": ["r²SCAN single point with electric field gradients, with its SCF unconverged, 4 runs (30 atoms, spin-polarised): from 30 min (45 k-points) to 83 min (60 k-points) on 16 vCPUs (Intel Xeon), summing to 3.7 h.", "r²SCAN single point with electric field gradients, 2 runs (30 atoms, spin-polarised): 57 min (45 k-points) and 2.2 h (60 k-points) on 32 vCPUs (Intel Xeon).", "Together these used 159 vCPU-hours."]}}